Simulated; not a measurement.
{"property": "migration barrier of a dopant or an impurity", "host": "Ru", "host_structure": "hcp", "guest": "Mn", "defect": "Mn on a site of Ru, paired with a vacancy of Ru", "definition": "The highest point of the lowest path that was found on which the guest can travel without end in at least one direction, counted from the defect's lowest form (a form is a relaxed local minimum). As for diffusion in equilibrium, the path needn't pass through that form, though a guest that starts there has to get out of it first. Only paths on which the vacancy stays within 3.8 Å of the guest's site count, so the path has any way that the vacancy needs round the guest as well as their exchange. It leaves out the energy to form the vacancy.", "method": "Plane-wave PAW DFT in our DFT code, on the host's r²SCAN lattice, with the supercell fixed and all atoms free. Forms were relaxed from many starts and joined by climbing-image elastic bands, in r²SCAN at 420 eV, in 96 sites with 2×2×2 k-points. In all it took 9 relaxations and 16 bands in r²SCAN. r²SCAN's barrier is from single points on the deciding structures, at 520 eV with 4×4×4 k-points. The moments were free, from one start in which none was reversed. There is no zero-point, thermal, spin–orbit or added dispersion term.", "known_errors": "r²SCAN missed 10 measured activation energies of solutes in Cu and Al by 0.23 eV on average (at worst 0.56 too low). No other host was checked. The search can miss a lower form or path. A second one, with other random starts and twice the effort, moved 3 of 97 barriers by over 0.1 eV. VASP, on the same structures, came within 0.02 eV of 18 r²SCAN barriers of closed-shell defects in hosts with a gap, on average, and 0.11 at worst.", "migration_barrier_eV": {"r2SCAN": 2.21}, "r2SCAN_barrier_is_for_travel": "in all three dimensions", "highest_hop_in_which_the_guest_moves": {"top_over_the_lowest_form_eV": {"r2SCAN": 1.17}, "top_over_its_own_lower_end_in_r2SCAN_as_relaxed_eV": 1.11}, "diffusion_by_thermal_vacancies": {"about": "The activation energy is the formation energy, less the binding (positive if they attract), plus the migration barrier, all in r²SCAN.", "r2SCAN_vacancy_formation_eV": 2.89, "r2SCAN_binding_of_the_lowest_pair_eV": 0.12, "r2SCAN_activation_energy_eV": 4.98}, "directions": {"about": "These are r²SCAN's as relaxed, and those by extent count from form A. Directions and planes are in the conventional cell, and stand for their equivalents, which together may span more dimensions than one path does. All but the lowest had a lighter search, and so are upper bounds.", "r2SCAN_barriers_by_extent_of_travel_eV": {"in all three dimensions": 2.22}}, "path": {"about": "Structures and energies here are r²SCAN's as relaxed, before the final single points, and energies count from form A. A letter stands for all of a form's copies by symmetry, and a hop may be taken either way. Up to five of the lowest forms are listed, with those on the path. Other atoms than those named may lie well off their sites.", "forms": {"A": {"r2SCAN_energy_eV": 0.0, "is": "Mn on a site of Ru, with a site of Ru empty 2.6 Å from its own. Nearest to the guest are 11 Ru at 2.62 to 2.73 Å."}, "B": {"r2SCAN_energy_eV": 0.08, "is": "Mn on a site of Ru, with a site of Ru empty 2.7 Å from its own. Nearest to the guest are 11 Ru at 2.63 to 2.79 Å."}, "C": {"r2SCAN_energy_eV": 0.16, "is": "Mn on a site of Ru, with a site of Ru empty 3.8 Å from its own. Nearest to the guest are 12 Ru at 2.63 to 2.71 Å."}}, "hops": [{"hop": 1, "between": ["A", "B"], "largest_moves": "Ru by 2.6 Å", "r2SCAN_energies_along_it_eV": [0.0, 0.48, 1.64, 2.22, 1.87, 1.1, 0.47, 0.13], "is_the_highest": true, "its_moments_or_occupations_change_on_the_way": true}, {"hop": 2, "between": ["A", "A"], "largest_moves": "Mn by 2.5 Å", "r2SCAN_energies_along_it_eV": [0.0, 0.28, 0.89, 1.11, 0.86, 0.28, 0.0]}], "a_sequence_of_hops_that_repeats": [1, 1, 2], "at_the_highest_saddle": "Nearest to the guest are 11 Ru at 2.42 to 2.86 Å."}, "r2SCAN_as_relaxed_by_sites_in_the_supercell_eV": {"96": 2.22}, "structures": {"about": "The cells are the host's r²SCAN ones. The atoms are those within 4.5 Å of the guest, in Å from it, as r²SCAN relaxed them. The saddle needn't lie beside the lowest form.", "space_group": "P6_3/mmc (194)", "conventional_cell_ang": [[2.704, 0.0, 0.0], [-1.352, 2.342, 0.0], [0.0, 0.0, 4.261]], "supercell_ang": [[10.817, 0.0, 0.0], [-5.408, 9.368, 0.0], [0.0, 0.0, 12.784]], "lowest_form": ["Mn 0.00 0.00 0.00", "Ru -0.03 1.58 2.09", "Ru -1.38 -0.76 2.09", "Ru 1.34 -2.31 -0.05", "Ru 2.67 -0.01 -0.05", "Ru 1.32 -0.76 -2.19", "Ru -0.03 1.57 -2.19", "Ru -1.38 -0.76 -2.19", "Ru 1.33 2.35 -0.04", "Ru -1.37 -2.33 -0.04", "Ru -1.38 2.36 -0.06", "Ru -2.73 0.02 -0.06", "Ru -0.02 -3.09 2.07", "Ru 2.67 1.57 2.07", "Ru -2.74 1.58 2.07", "Ru 2.67 1.57 -2.17", "Ru -0.03 -3.10 -2.17", "Ru -2.73 1.58 -2.18", "Ru 0.00 0.00 4.20", "Ru -0.03 0.01 -4.31"], "highest_saddle": ["Mn 0.00 0.00 0.00", "Ru 1.39 -1.63 1.14", "Ru 0.08 1.46 -2.07", "Ru -1.26 -0.91 -2.06", "Ru -1.29 2.26 0.08", "Ru -2.61 -0.12 0.08", "Ru 0.09 1.42 2.21", "Ru 1.43 -0.93 -2.01", "Ru 1.45 2.23 0.10", "Ru -1.20 -0.92 2.20", "Ru -1.21 -2.47 0.10", "Ru 2.86 -0.05 0.02", "Ru -2.61 1.44 -2.05", "Ru -2.61 1.42 2.22", "Ru 2.79 1.46 -2.06", "Ru 0.12 -3.23 -2.04", "Ru 2.80 1.43 2.21", "Ru 0.02 -3.33 2.29", "Ru 0.10 -0.13 -4.16", "Ru 0.12 -0.15 4.34", "Ru -1.26 3.79 -2.06"]}, "warnings_in_any_run_including_those_set_aside": {"cutoff_below_recommended": "The cutoff of 420 eV is below the recommended 500 eV.", "neb_end_point": "The last end point has a residual force of 0.2 eV/Å, so the barrier from this end point is underestimated.", "neb_electronic_states": "The barrier may be based on energies from two different electronic states."}, "run_times": ["a stretch of the search, which is many r²SCAN relaxations and elastic bands, in our DFT code, 3 runs (95 atoms): 2,292 to 6,289 s each on 32 vCPUs (AMD EPYC).", "r²SCAN single point, at the higher cutoff and on the finer mesh, in our DFT code, 7 runs (95 atoms): 583 to 1,257 s each on 16 vCPUs (AMD EPYC).", "r²SCAN single point, at the higher cutoff and on the finer mesh, in our DFT code, 7 runs (95 atoms): 367 to 681 s each on 32 vCPUs (AMD EPYC).", "r²SCAN relaxation and single point of a cell without the pair, in our DFT code, 3 runs (95 to 96 atoms): 349 to 970 s each on 16 vCPUs (AMD EPYC).", "r²SCAN relaxation and single point of a cell without the pair, in our DFT code (96 atoms): 605 s on 32 vCPUs (AMD EPYC)."]}